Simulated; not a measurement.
{"formula": "CrFe2Co", "space_group": "P4/mmm", "property": "magnetic ground state among collinear orders", "method": {"name": "r²SCAN", "program": "dft", "known_error": "On metals of V to Ni other than oxides and halides in our tests, it told rightly whether a magnet has a net moment or is an antiferromagnet in 82 of 96, made strong magnets' net moments 14% too large on average, and gave moments to 13 of 22 that have no magnetic order. Its competing phases and elements may have used any of our builds. Put on one zero, their energies agreed within 0.13 meV per atom in nine of ten, but about one magnetic run in fifty ended in another state."}, "notes": ["The moments are spins alone, and a site's is that within a sphere whose radius is about 0.4 of its atom's shortest bond.", "Moments that are too large can reverse the polarisation's sign, as they do in iron.", "r²SCAN puts the magnetic metals Cr, Fe and Co too low in energy beside many of their compounds, so one that has been made can seem unstable, most of all where that element is among its competing phases.", "In our tests r²SCAN made most magnetic metals' net moments too large, a few by over half. A weak moment can be several times too large, and even a large one may not be real."], "caution": "Some of these results are doubtful; see the notes after them.", "structure": {"cell": {"a": 3.646, "c": 3.525}, "sites": [["Cr", "1a", 0, 0, 0], ["Fe", "2e", 0, 0.5, 0.5], ["Co", "1c", 0.5, 0.5, 0]], "relaxed_in": "r²SCAN", "starting_structure": "a calculated one from the Alexandria database"}, "values": {"magnetic_order": "ferrimagnetic", "kind_of_order_is_decided_in_this_method": true, "net_moment_μB_per_formula_unit": 2.83, "magnetisation_T": 0.7, "site_moments_μB": {"Cr": -3.02, "Fe": 2.57, "Co": 1.3}, "spin_polarisation_at_fermi_level_percent": -89, "list_of_orders": [{"order": "the ground state's order (spins opposed in all of the Cr–Fe pairs at 2.54 Å, all of the Co–Cr pairs at 2.58 Å and none of the Fe–Fe pairs at 2.58 Å)", "energy_meV_per_magnetic_atom": 0}, {"order": "spins opposed in half of the Cr–Fe pairs at 2.54 Å, all of the Co–Cr pairs at 2.58 Å and all of the Fe–Fe pairs at 2.58 Å (2.3 μB on Cr and 1.0 μB on Co)", "energy_meV_per_magnetic_atom": 194}, {"order": "spins opposed in half of the Cr–Fe pairs at 2.54 Å, none of the Co–Cr pairs at 2.58 Å and none of the Fe–Fe pairs at 2.58 Å (2.4 μB on Cr)", "energy_meV_per_magnetic_atom": 219}]}, "ground_state": {"method": "r²SCAN", "program": "dft", "energy_above_hull_meV_per_atom": 224}, "notes_on_the_results": {"notes": ["By their coarse meshes of k-points, the list's energies can be several meV off.", "The polarisation is averaged over about 0.1 eV, and is negative since it favours the minority spin.", "Spins are opposed in all of the Cr–Fe pairs at 2.54 Å and in all of the Co–Cr pairs at 2.58 Å.", "This is the lowest state found from 12 collinear starts. The list's distances and energies, per Cr or Fe or Co atom, are from rougher runs with fewer k-points, on the structure relaxed from parallel spins. Some spins of a parallel start turned over by themselves, so there is no relaxed parallel state to compare with. The list leaves out further states, from +225 up."]}}